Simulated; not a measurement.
{"formula": "Ca2PdSi2", "space_group": "C2/m", "property": "electric field gradients and quadrupole couplings", "method": {"name": "r²SCAN", "program": "our DFT code", "known_error": "In our tests on 74 crystals, 83 quadrupole couplings of various elements lay typically 10% from the measured ones, and within 25% four times in five, though small ones can be far off."}, "notes": ["The gradients are for atoms at rest. Vzz is the tensor's principal value of largest size. A coupling is the size of eQVzz/h, for the isotope's tabulated quadrupole moment Q (Stone, IAEA, INDC(NDS)-0833, 2021). A site's number counts its element's sites in the structure's order.", "The gradient at Pd is what is left of large parts that cancel. In our repeats of gradients over 0.3 × 10²¹ V/m² that passed our other checks, our DFT code's and VASP's sizes differed by over a quarter at 3 of 36 sites of Pd and 12 of 55 of Pt."], "caution": "Some of these results are doubtful; see the notes after them.", "values": {"sites": {"Ca1": {"Vzz_1e21_V_per_m2": 0.93, "asymmetry": 0.36, "Vzz_axis": "at 58° to its shortest bond (to Si)", "isotope": "43Ca", "quadrupole_coupling_size_MHz": 0.914, "highest_NQR_line_MHz": 0.193}, "Ca2": {"Vzz_1e21_V_per_m2": -0.85, "asymmetry": 0.82, "Vzz_axis": "towards a neighbouring Si", "isotope": "43Ca", "quadrupole_coupling_size_MHz": 0.838, "highest_NQR_line_MHz": 0.167}, "Pd": {"Vzz_1e21_V_per_m2": 5.56, "asymmetry": 0.28, "isotope": "105Pd", "quadrupole_coupling_size_MHz": 88.7, "highest_NQR_line_MHz": 26.2}, "Si1": {"Vzz_1e21_V_per_m2": -1.99, "asymmetry": 0.82}, "Si2": {"Vzz_1e21_V_per_m2": 1.39, "asymmetry": 0.42}}}, "structure": {"cell": {"a": 10.505, "b": 4.359, "c": 10.406, "beta": 119}, "sites": [["Ca", "4i", 0.0044, 0, 0.3224], ["Ca", "4i", 0.1918, 0, 0.1113], ["Pd", "4i", 0.2702, 0, 0.6368], ["Si", "4i", 0.3662, 0, 0.4465], ["Si", "4i", 0.4922, 0, 0.1115]], "relaxed_in": "r²SCAN", "starting_structure": "a calculated one from the Open Quantum Materials Database"}, "ground_state": {"method": "r²SCAN", "program": "our DFT code", "energy_above_hull_meV_per_atom": 25, "magnetic_order": "none"}, "notes_on_the_results": {"notes": ["At Pd, Si1 and Si2, a coarser mesh of k-points may change the gradient by up to a quarter, or by 0.04 × 10²¹ V/m² where it is small.", "Where the asymmetry is near 1, Vzz's sign and axis say little."]}, "run_times": {"this_property": ["Our DFT code, r²SCAN single point with electric field gradients, 2 runs (10 atoms): 14 s (960 k-points) and 22 s (2,304 k-points) on 16 vCPUs (AMD EPYC)."]}}